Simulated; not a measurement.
{"formula": "CaPdZn2", "space_group": "Cmcm", "property": "Bader charges", "method": {"name": "r²SCAN, with Bader's analysis of the density", "program": "our DFT code", "known_error": "In our tests on over 100 crystals, our DFT code's and VASP's mean charges of an element differed by 0.01 e in the median, and by about 0.3 e at most, in perchlorates, where our DFT code's match a calculation with all the electrons."}, "notes": ["A Bader charge is not an oxidation state: in a salt it's usually smaller, and in an alloy it also counts how the atoms share the space.", "Our own script averages the atoms' charges, and gives any maximum of the density on a bond between two like atoms of a non-metal or metalloid to those atoms.", "Electrons between the atoms, as in an electride, count as an atom's unless the density has a maximum there."], "caution": "The crystal's structure or ground state is in some doubt; see the notes after the results.", "structure": {"cell": {"a": 4.297, "b": 9.957, "c": 7.003}, "sites": [["Ca", "4c", 0, 0.0738, 0.25], ["Pd", "4c", 0, 0.7855, 0.25], ["Zn", "8f", 0, 0.362, 0.061]], "relaxed_in": "r²SCAN", "starting_structure": "a calculated one from the Alexandria database"}, "values": {"mean_charges_e": {"Ca": 1.38, "Pd": -1.07, "Zn": -0.15}, "mean_basin_volumes_Å3": {"Ca": 13.7, "Pd": 23.5, "Zn": 18.9}}, "ground_state": {"method": "r²SCAN", "program": "our DFT code", "energy_above_hull_meV_per_atom": 24, "magnetic_order": "none"}, "notes_on_the_results": {"notes": ["The remaining notes are on the crystal's structure and ground state.", "Another structure of this formula, one built by analogy with a form of CaPdCd₂, in space group Pnma, lies 14 meV per atom below the crystal."]}, "run_times": {"this_property": ["Our DFT code, r²SCAN single point with Bader charges (8 atoms, 600 k-points): 34 s on 4 vCPUs (AMD EPYC)."]}}